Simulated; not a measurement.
{"formula": "NiPt", "space_group": "Cmcm", "property": "relaxed structure and formation energy", "method": {"name": "r²SCAN", "program": "our DFT code", "known_error": "On magnetic metals in our tests, it missed measured formation enthalpies by 0.08 eV per atom and volumes by 2% on average. Its competing phases and elements may have used any of our builds. Put on one zero, their energies agreed within 0.13 meV per atom in nine of ten, but about one magnetic run in fifty ended in another state."}, "notes": ["A learned potential took the relaxation's first steps, and DFT finished it. No distortion of lower symmetry was looked for, except any that an order of spins or orbitals brings, so the crystal may be unstable against one.", "The values with spin–orbit coupling rest on a further run, with no atom moved and the spins started along c. All the others leave it out. In our tests on six compounds, our DFT code and VASP differed by 0.01 eV per atom on average in the coupling's effect on the formation energy.", "The hull is built from a list of measured and predicted phases of these elements, in the same method. Most of those were relaxed by a learned potential and then loosely by DFT, which in a few left the potential's cell as it was.", "In our tests the cohesive energies of 22 transition metals missed by 0.4 eV per atom on average, and a compound carries its elements' errors in proportion.", "The states at the Fermi level are averaged over about 0.1 eV.", "The formation energy is relative to ferromagnetic fcc Ni and fcc Pt.", "r²SCAN can give a metal moments that are too large, or that the real one lacks, and can choose the wrong order."], "values": {"formation_energy_eV_per_atom": -0.039, "energy_above_hull_meV_per_atom": 93, "cohesive_energy_eV_per_atom": 5.21, "band_gap_eV": 0.0, "states_at_fermi_level_per_eV_per_atom": 0.99, "unenhanced_sommerfeld_coefficient_mJ_per_K2_per_mol_of_atoms": 2.33, "density_g_per_cm3": 15.84, "volume_Å3_per_atom": 13.3, "magnetic_order": "ferromagnetic", "kind_of_order_is_decided_in_this_method": true, "net_moment_μB_per_formula_unit": 1.34, "formation_energy_with_spin_orbit_eV_per_atom": -0.028, "band_gap_with_spin_orbit_eV": 0.0, "states_at_fermi_level_with_spin_orbit_per_eV_per_atom": 1.08, "dimensions_of_bonding": 3, "is_polar": false, "nearest_neighbours_Å": {"Ni–Ni": 2.47, "Ni–Pt": 2.54}, "neighbours": {"Ni": "4 Ni (2 at 2.47 and 2 at 2.69 Å) and 7 Pt (1 at 2.54, 4 at 2.60 and 2 at 2.71 Å)", "Pt": "7 Ni (1 at 2.54, 4 at 2.60 and 2 at 2.71 Å) and 6 Pt (2 at 2.69 and 4 at 2.91 Å)"}, "lowest_mixture_of_other_formulas": [{"formula": "Ni4Pt3", "space_group": "Immm", "share_of_atoms": 0.636, "formation_energy_eV_per_atom": -0.113, "structure_is_from": "Alexandria"}, {"formula": "Ni3Pt5", "space_group": "P4/mmm", "share_of_atoms": 0.364, "formation_energy_eV_per_atom": -0.125, "structure_is_from": "Alexandria"}], "energy_above_that_mixture_meV_per_atom": 78}, "measured": ["Measured on Pt0.5Ni0.5 (alloy, disordered fcc, Fm-3m): Sommerfeld coefficient 12.81 mJ/(K²·mol of atoms) (polycrystal, disordered, low-temperature specific heat).", "Measured on Pt0.5Ni0.5 (alloy, disordered fcc, Fm-3m): band gap 0 eV (a metal, no gap).", "Measured on NiPt (P4/mmm): formation enthalpy -19 kJ/mol (298 K, calorimetry).", "Measured on NiPt (disordered, Fm-3m): saturation moment per atom 0.25 μB (disordered, vibrating sample magnetometer).", "Measured on Ni0.5Pt0.5 (alloy, Fm-3m): saturation moment per atom 0.22 μB (average moment per atom)."], "structure": {"cell": {"a": 2.691, "b": 9.783, "c": 4.042}, "sites": [["Ni", "4c", 0, 0.0722, 0.25], ["Pt", "4c", 0, 0.3323, 0.25]], "relaxed_in": "r²SCAN", "before_relaxation": {"source": "a calculated one from the Alexandria database", "space_group": "Cmcm", "cell": {"a": 2.69, "b": 9.874, "c": 4.074}, "sites": [["Ni", "4c", 0, 0.0673, 0.25], ["Pt", "4c", 0, 0.3309, 0.25]]}}, "notes_on_the_results": {"notes": ["The crystal lies 93 meV per atom above another structure of this formula, one from the Materials Project in space group P4/mmm. That structure has a formation energy of −0.132 eV per atom and 13.1 Å³ per atom, and is listed with 2 atoms in its primitive cell. On its own mesh of k-points, that structure's gap is zero in r²SCAN. The Materials Project or the COD lists a sample in that space group."]}, "run_times": {"relaxation_and_ground_state": ["The learned potential PET-OMat, first guess at the structure, which DFT may not use (4 atoms): 7 s on 4 vCPUs (Intel Xeon).", "Our DFT code, r²SCAN single point, 12 runs: from 9 s (4 atoms, 864 k-points, light settings) to 24 s (4 atoms, 864 k-points, spin-polarised, light settings) on 4 vCPUs (AMD EPYC), summing to 3.4 min.", "Our DFT code, r²SCAN single point, 12 runs (8 atoms, spin-polarised): from 6 s (400 k-points, light settings) to 26 s (2,080 k-points) on 16 vCPUs, summing to 2.6 min.", "Our DFT code, r²SCAN relaxation, 4 runs (spin-polarised): from 11 s (8 atoms, 360 k-points, 6 steps) to 33 s (4 atoms, 4,160 k-points, 5 steps) on 16 vCPUs (AMD EPYC), summing to 73 s.", "Our DFT code, r²SCAN single point with band energies (4 atoms, 4,160 k-points, bands at 622 k-points, spin-polarised): 23 s on 16 vCPUs (AMD EPYC).", "Our DFT code, r²SCAN single point with density of states (4 atoms, 3,072 k-points, spin-polarised): 18 s on 16 vCPUs (AMD EPYC).", "Our DFT code, r²SCAN+SOC single point with density of states (4 atoms, 3,072 k-points): 49 s on 16 vCPUs (AMD EPYC).", "Together these used 99 vCPU-minutes."]}}